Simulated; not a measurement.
{"formula": "BaFeRhP2", "space_group": "I-4m2", "property": "relaxed structure and formation energy", "method": {"name": "r²SCAN", "program": "dft", "known_error": "On magnetic metals in our tests, it missed measured formation enthalpies by 0.08 eV per atom and volumes by 2% on average. Its competing phases and elements may have used any of our builds. Put on one zero, their energies agreed within 0.13 meV per atom in nine of ten, but about one magnetic run in fifty ended in another state."}, "notes": ["A learned potential took the relaxation's first steps, and DFT finished it. No distortion of lower symmetry was looked for, except any that an order of spins or orbitals brings, so the crystal may be unstable against one.", "The hull is built from a list of measured and predicted phases of these elements, in the same method. Most of those were relaxed by a learned potential and then loosely by DFT, which in a few left the potential's cell as it was.", "In our tests the cohesive energies of 22 transition metals missed by 0.4 eV per atom on average, and a compound carries its elements' errors in proportion.", "The states at the Fermi level are averaged over about 0.1 eV.", "Our list of phases has no other structure of this formula, so none was compared.", "r²SCAN puts the magnetic metals Cr, Fe and Co too low in energy beside many of their compounds, so one that has been made can seem unstable, most of all where that element is among its competing phases. In our tests, the formation energies of CoSb, Co₂P, Zr₂Co, HfCo₂, FeGe, FeSi and Cr₃Si lay about 0.1 to 0.2 eV per atom above measured ones, but those of Pt's alloys with Cr or Fe (CrPt₃, FePt, FePt₃ and Fe₃Pt) lay about as far below.", "r²SCAN can give a metal moments that are too large, or that the real one lacks, and can choose the wrong order."], "structure": {"cell": {"a": 3.991, "c": 12.327}, "sites": [["Ba", "2a", 0, 0, 0], ["Fe", "2c", 0, 0.5, 0.25], ["Rh", "2d", 0, 0.5, 0.75], ["P", "4e", 0, 0, 0.3437]], "relaxed_in": "r²SCAN", "before_relaxation": {"source": "a calculated one from the Open Quantum Materials Database", "space_group": "I-4m2", "cell": {"a": 3.906, "c": 12.586}, "sites": [["Ba", "2a", 0, 0, 0], ["Fe", "2c", 0, 0.5, 0.25], ["Rh", "2d", 0, 0.5, 0.75], ["P", "4e", 0, 0, 0.3449]]}}, "values": {"formation_energy_eV_per_atom": -0.937, "energy_above_hull_meV_per_atom": 19, "cohesive_energy_eV_per_atom": 4.72, "band_gap_eV": 0.0, "states_at_fermi_level_per_eV_per_atom": 0.75, "unenhanced_sommerfeld_coefficient_mJ_per_K2_per_mol_of_atoms": 1.77, "density_g_per_cm3": 6.06, "volume_Å3_per_atom": 19.63, "magnetic_order": "antiferromagnetic", "kind_of_order_is_decided_in_this_method": true, "net_moment_μB_per_formula_unit": 0.0, "dimensions_of_bonding": 3, "is_polar": false, "nearest_neighbours_Å": {"Fe–P": 2.31, "Rh–P": 2.31, "Ba–P": 3.42}, "neighbours": {"Ba": "8 P at 3.42 Å [BaP₈ cube]", "Fe": "4 P at 2.31 Å and 4 Rh at 2.82 Å [FeP₄ tetrahedron, angles 105 to 120°]", "Rh": "4 P at 2.31 Å and 4 Fe at 2.82 Å [RhP₄ tetrahedron, angles 105 to 120°]", "P": "2 Fe at 2.31 Å, 2 Rh at 2.31 Å and 4 Ba at 3.42 Å"}, "shortest_distances_of_other_pairs_Å": {"Ba–Fe": 3.67, "Ba–Rh": 3.67, "Ba–Ba": 3.99, "Fe–Fe": 3.99, "Rh–Rh": 3.99}, "lowest_mixture_of_other_formulas": [{"formula": "BaFe2P2", "space_group": "I4/mmm", "share_of_atoms": 0.5, "formation_energy_eV_per_atom": -0.812, "structure_is_from": "the Materials Project"}, {"formula": "BaRh2P2", "space_group": "I4/mmm", "share_of_atoms": 0.5, "formation_energy_eV_per_atom": -1.1, "structure_is_from": "the Materials Project"}], "energy_above_that_mixture_meV_per_atom": 19}, "notes_on_the_results": {"notes": ["Through its 8 P, Ba shares faces with 4 Ba, edges with 4 Ba, 4 Fe and 4 Rh, and corners with 8 Fe and 8 Rh. Through its 4 P, Fe shares edges with 4 Ba and 4 Rh, and corners with 8 Ba and 4 Fe (Fe–P–Fe 120°). Through its 4 P, Rh shares edges with 4 Ba and 4 Fe, and corners with 8 Ba and 4 Rh (Rh–P–Rh 120°).", "The formation energy is relative to bcc Ba, ferromagnetic bcc Fe, fcc Rh and black P (measured enthalpies usually start from red P or else from white P, which lies higher)."]}, "run_times": {"relaxation_and_ground_state": ["The learned potential PET-OMat, first guess at the structure, which DFT may not use (5 atoms): 21 s on 4 vCPUs (AMD EPYC).", "r²SCAN single point, 14 runs: from 8 s (5 atoms, 100 k-points, spin-polarised) to 31 s (10 atoms, 196 k-points, spin-polarised, light settings) on 4 vCPUs (AMD EPYC), summing to 3.9 min.", "r²SCAN single point, 3 runs (10 atoms, spin-polarised): from 15 s (144 k-points, light settings) to 21 s (288 k-points, light settings) on 16 vCPUs (AMD EPYC), summing to 56 s.", "r²SCAN relaxation, 3 runs (5 atoms, 400 k-points): from 12 s (5 steps) to 27 s (spin-polarised, 6 steps) on 4 vCPUs (AMD EPYC), summing to 63 s.", "r²SCAN relaxation, 4 runs (spin-polarised): from 13 s (10 atoms, 200 k-points, 2 steps) to 35 s (5 atoms, 400 k-points, 12 steps) on 16 vCPUs, summing to 91 s.", "r²SCAN single point with band energies (10 atoms, 480 k-points, bands at 207 k-points, spin-polarised): 34 s on 16 vCPUs (AMD EPYC).", "Together these used 69 vCPU-minutes."]}}